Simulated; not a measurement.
{"formula": "Ca2NbN3", "space_group": "Cmce", "property": "spin–orbit splittings at the band edges", "method": {"name": "r²SCAN with spin–orbit coupling", "program": "dft", "known_error": "In our tests on 11 semiconductors with no atom heavier than tellurium, r²SCAN's split-off energies were typically 5% under the measured ones (in Carrier and Wei, arXiv:cond-mat/0403409), while its gaps are usually too narrow, and its spin splittings have had only one test against measurement (Sakano et al., arXiv:1205.3005)."}, "notes": ["The bands, and so the gap, were made self-consistent with spin–orbit coupling, with no atom moved.", "The crystal has an inversion, which with time reversal keeps every level twofold, so no band's spins are split.", "The remaining notes are on the crystal's structure and ground state.", "The gap in r²SCAN is typically 20 to 30% too narrow, by our tests."], "caution": "The crystal's structure or ground state is in some doubt; see the notes after the results.", "structure": {"cell": {"a": 5.791, "b": 11.081, "c": 11.605}, "sites": [["Ca", "8f", 0, 0.0357, 0.1482], ["Ca", "8f", 0, 0.1272, 0.5797], ["Nb", "8f", 0, 0.2532, 0.3418], ["N", "8e", 0.25, 0.3243, 0.25], ["N", "8f", 0, 0.0804, 0.3628], ["N", "8f", 0, 0.1586, 0.9807]], "relaxed_in": "r²SCAN", "starting_structure": "a guess, made by putting other elements into a known structure and scaling its cell"}, "values": {"r²SCAN_gap_without_the_coupling_eV": 2.24, "r²SCAN_gap_with_the_coupling_eV": 2.24, "valence_top_at": "Γ", "conduction_bottom_at": "Γ", "valence_spin_splitting_meV": 0, "valence_spin_splitting_coefficient_α_eV_Å": 0, "conduction_spin_splitting_meV": 0, "conduction_spin_splitting_coefficient_α_eV_Å": 0}, "ground_state": {"method": "r²SCAN", "program": "dft", "energy_above_hull_meV_per_atom": 108, "magnetic_order": "none"}, "notes_on_the_results": {"notes": ["Without the coupling, neither edge is a threefold level that lies clear of the other bands, so no split-off energy is given.", "The remaining notes are on the crystal's structure and ground state.", "The crystal's relaxation moved far from the starting structure.", "The crystal lies 108 meV per atom above another structure of this formula, one from our own calculations in space group Cc."]}, "run_times": {"this_property": ["r²SCAN+SOC single point with band energies (24 atoms, 24 k-points, with a search for the band edges over many further k-points): 31 s on 16 vCPUs (AMD EPYC)."]}}